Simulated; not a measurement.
{"property": "XPS core-level shifts at a defect", "host": "germanium", "formula": "Ge", "space_group": "Fd-3m", "defect": "Ga on a site of Ge next to an interstitial H", "symbol": "Ga_Ge–H_i(0)", "charge": 0, "series": ["Core-level shifts of Ga in germanium", "Core-level shifts of the host's atoms around a guest on a site of Ge next to an interstitial H in germanium"], "method": "Every value is calculated by DFT, and not measured, in the plane-wave PAW program VASP 6.6.1. The cell has 216 sites, on the measured lattice (at 298 K, doi:10.1107/S0021889875010965), with one mean-value k-point, a cutoff of 410 eV, a finer grid for the density than usual and the PAW files Ga_d_GW, Ge_GW and H. The Ge that gets a hole has Ge_d_GW instead, whose d shell is in the valence, both with the hole and without, but not in the relaxation or the table of atoms. The start is the lowest state of this charge in an earlier search of many sites, shapes and spins, in r²SCAN and HSE06. Its relaxation is in the meta-GGA r²SCAN, as a closed shell. That state's bonds, charges and core levels are used to choose at most three atoms, within 5.5 Å of the defect. On that structure, r²SCAN, the screened hybrid HSE06 and the GGA PBEsol give each one's binding energy as the difference of two total energies (ΔSCF), without and with a whole core hole. Its electron leaves the cell, the valence electrons relax, and the atoms and the other core electrons are held. The hole has no spin, and there is no spin–orbit coupling. Such an energy holds a constant of the PAW file, so only its shift is given, from a reference in the same supercell. Our own code aligns each cell with the perfect one by its far atoms' core levels, and takes out the potential of a charged defect's images, as Kumagai and Oba's point charges (Phys. Rev. B 89, 195205) in the crystal's calculated static permittivity. Bader charges are from critic2, with the smooth valence density summed in the whole density's basins, so they can differ from all-electron ones. The warm-ups start from neutral atoms' density, which in a charged cell draws a harmless warning from VASP's mixer (BRMIX).", "definitions": "A positive shift is to a higher binding energy. It's that between two peaks of one sample, with one Fermi level, in the limit of few defects. A defect that moves the Fermi level also moves all the peaks together, which isn't counted. A charged defect's own potential is counted, with no screening by free carriers or by a nearby defect of the other sign. The initial-state part is from the Kohn–Sham core level in the ground state, and the screening part is the rest, which is negative where the electrons screen the hole better than at the reference. The final state is the one that an SCF with a closed shell reached, and there are no satellites, widths or intensities. Few atoms lie beside a dilute defect, so a shift doesn't show that its peak could be seen. A small v is a vacancy.", "lab_check": "This method missed its lab check, whose mark was a mean miss of 25%. On 36 shifts of a host's atom with one or two known bonds changed, r²SCAN's mean miss was 0.63 eV, or 56% of the measured shifts' mean size (59% in HSE06 and 52% in PBEsol). Of the 34 that were measured at 0.3 eV or more, it gave 33 the right sign and 1 almost no shift, but it gave the smaller shift of Si–H in silicon the wrong sign. All are lines of O, C, Si, Ge or As, so no metal's line was checked, and none was measured at a lone defect in a bulk crystal. They are of the same bond at a surface, at an interface or in a film, where its strain, screening and charge differ. Our shift was too large in 13 of the 14 where our defect was charged (mostly O–H), and too small in 15 of the 22 where it was neutral. On 6 shifts between two forms of a guest, mostly in heavily doped or implanted samples, r²SCAN's mean miss was 2.55 eV (89%), with every sign right. Most of that miss is from two shifts in SiO₂ between forms of opposite charge, which it made about 2.5 times too large.", "known_error": "In our tests in r²SCAN, a cell about twice as large moved 35 shifts at 16 charged defects by a mean 0.02 eV (1.5% of their mean size) and at most 0.08, and 12 shifts at 6 neutral ones by a mean 0.04 eV (6%) and at most 0.15, at a deep defect in silicon. A cutoff of 600 eV with harder PAW files for the light elements moved 20 shifts by a mean 0.01 eV (0.7%). Like atoms' core levels in the perfect cells differ by up to 0.04 eV, and mostly by under 0.01, so a shift of under 0.1 eV means little. Searching 61 defects again, with three times the random moves, found a lower state at 7 of their 183 stable charges (4%).", "notes": ["H has no core level.", "With one k-point, atoms that should be alike beside a deep defect in silicon can differ in their places and shifts, and the most shifted of them is the one given. This host's narrow gap probably gives it the same error."], "lines": [{"line": "Ga 2p", "atom": "Ga2", "which": "the defect's own Ga", "neighbours_in_r²SCAN": "1 H at 1.72 Å and 3 Ge at 2.40 Å", "Bader_charge_in_r²SCAN_e": 0.44, "against": "the line of Ga_Ge(-1) in the same crystal", "shift_eV": {"r²SCAN": 0.73, "HSE06": 0.75, "PBEsol": 0.65}, "agreement_between_methods": "The three methods agree on the sign. They span 0.10 eV, or 14% of their mean size.", "parts_in_r²SCAN_eV": {"initial_state": 0.66, "screening": 0.07}, "alignment_and_images_included_in_r²SCAN_eV": 0.16, "reference_sites_in_r²SCAN": [{"neighbours": "4 Ge at 2.42 to 2.43 Å", "Bader_charge_e": 0.34}]}, {"line": "Ge 2p", "atom": "Ge3", "which": "the Ge whose bonds the defect changes most, or one of several such, which is on or near a site of its own, 1.6 Å from the nearest part of the defect", "neighbours_in_r²SCAN": "1 H at 1.58 Å and 3 Ge at 2.43 Å", "Bader_charge_in_r²SCAN_e": 0.23, "against": "the line of Ge in the perfect crystal", "shift_eV": {"r²SCAN": 0.33, "HSE06": 0.34, "PBEsol": 0.27}, "agreement_between_methods": "The three methods agree on the sign. They span 0.07 eV, or 22% of their mean size.", "parts_in_r²SCAN_eV": {"initial_state": 0.26, "screening": 0.07}, "alignment_and_images_included_in_r²SCAN_eV": 0.01, "reference_sites_in_r²SCAN": [{"neighbours": "4 Ge at 2.45 Å", "Bader_charge_e": 0.0}]}, {"line": "Ge 2p", "atom": "Ge5", "which": "of the Ge at and around the defect, the one with the largest initial-state shift, which is on or near a site of its own, 2.4 Å from the nearest part of the defect", "neighbours_in_r²SCAN": "1 Ga at 2.40 Å and 3 Ge at 2.44 Å", "Bader_charge_in_r²SCAN_e": -0.11, "against": "the line of Ge in the perfect crystal", "shift_eV": {"r²SCAN": -0.25, "HSE06": -0.26, "PBEsol": -0.22}, "agreement_between_methods": "The three methods agree on the sign. They span 0.04 eV, or 16% of their mean size.", "parts_in_r²SCAN_eV": {"initial_state": -0.24, "screening": -0.01}, "alignment_and_images_included_in_r²SCAN_eV": 0.01, "reference_sites_in_r²SCAN": [{"neighbours": "4 Ge at 2.45 Å", "Bader_charge_e": 0.0}]}], "structure_in_r²SCAN": {"shape": "One H lies between the sites, with 1 Ge at 1.58 Å and 1 Ga at 1.72 Å. One Ga lies 0.47 Å from a 4-fold site of Ge, with 1 H at 1.72 Å and 3 Ge at 2.40 Å. Those two atoms are 1.72 Å apart.", "largest_force_eV_per_Å": 0.02, "triplet_above_the_closed_shell_at_this_structure_and_k_point_eV": 0.7, "references": {"Ga_Ge(-1)": "One Ga lies on a 4-fold site of Ge, with 4 Ge at 2.42 to 2.43 Å."}, "primitive_cell_Å": ["0.0000 2.8289 -2.8289", "-2.8285 -2.8288 0.0000", "0.0000 2.8289 2.8289"], "supercell_matrix": [[3, 6, 3], [3, 0, 3], [3, 0, -3]], "nearest_image_Å": 17}, "run_times": ["r²SCAN relaxation in VASP, with core levels and a triplet's single point, 2 runs (216 to 217 atoms): 1,368 to 1,614 s each on 16 vCPUs (AMD EPYC, Intel Xeon).", "r²SCAN relaxation of the perfect cell in VASP, with core levels (216 atoms): 403 s on 16 vCPUs (AMD EPYC).", "r²SCAN single point in VASP, and its Bader charges in critic2, 3 runs (216 to 217 atoms): 653 to 1,285 s each on 16 vCPUs (AMD EPYC).", "r²SCAN single points without a core hole and with each, in VASP, from a semilocal warm-up, 5 runs (216 to 217 atoms): 640 to 1,291 s each on 16 vCPUs (AMD EPYC).", "HSE06 single point without a core hole, in VASP, from a semilocal warm-up, 6 runs (216 to 217 atoms): 1,335 to 3,080 s each on 16 vCPUs (AMD EPYC, Intel Xeon).", "HSE06 single point with a core hole, in VASP, from a semilocal warm-up, 5 runs (216 to 217 atoms): 1,751 to 2,999 s each on 16 vCPUs (AMD EPYC, Intel Xeon).", "PBEsol single points without a core hole and with each, in VASP, from a semilocal warm-up, 5 runs (216 to 217 atoms): 379 to 578 s each on 16 vCPUs (AMD EPYC).", "PBEsol single point without a core hole, in VASP, from a semilocal warm-up (216 atoms): 180 s on 16 vCPUs (AMD EPYC)."]}